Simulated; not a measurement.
{"title": "the dangling bond of (*C)₃Si• taking F from SF₆, on 4H-SiC(0001), with one H on each top Si atom", "sort": "a dangling bond's halogenation", "process": "chemical etching, by neutral molecules or atoms in a vacuum, with no ions, light or solvent", "equation": "(*C)₃Si• + SF₆(g) → (*C)₃SiF + SF₅(g)", "notation": "A star marks an atom that is bound to the rest of the solid, a dot a dangling bond, and (g) one molecule or atom in the gas.", "surface": "4H-SiC(0001), with one H on each top Si atom. On the reacting Si atom, H was taken off, which leaves a dangling bond.", "molecules": ["SF₆, sulfur hexafluoride"], "series": [{"series": "A dangling bond takes a halogen from a molecule (the surface: 4H-SiC(0001), with one H on each top Si atom; the site: 1; the atom's end groups: none; the atom's bonds to the solid: 3)", "what_changes": "the etchant", "here": "SF₆"}, {"series": "A dangling bond takes a halogen from a molecule (the etchant: SF₆; the atom's end groups: none; the atom's bonds to the solid: 3)", "what_changes": "the surface and its site", "here": "4H-SiC(0001), with one H on each top Si atom; site 1; (*C)₃Si"}], "method": {"slab": "The slab was cut from the bulk crystal, with 4 bilayers and an H-capped back. The lowest bilayer and its H are held. For this record DFT relaxed all but the 36 held atoms of the slab's 119 (Si₄₈C₄₈H₂₃), in a periodic cell of 10.65 by 10.65 Å at 120° (0.98 nm²) that is 27.5 Å high. The cell's sides and the held atoms' places were set beforehand, with our DFT code, another plane-wave PAW code.", "dft": "Plane-wave PAW DFT in VASP 6.6.1, with a cutoff of 500 eV, the Γ point alone, Gaussian smearing of 0.01 eV and a dipole correction. Each gas is one molecule in a box, at the same cutoff. The PAW datasets are VASP's C_GW_new, F_GW_new, H_GW, S_h and Si, whose projectors are applied in real space on slabs. Structures were converged on r²SCAN+rVV10's own forces, to 0.03 eV/Å unless a doubt says otherwise, by our optimiser, in which a learned potential only chooses the next point. Each energy is then a single point from a fresh start, with its total moment held at a whole number. Where a closed shell on a slab had orbitals that polarise easily, or a narrow gap, a start with opposed moments was tried too, and a triplet if that won, if the gap was narrow or, in r²SCAN+rVV10, if one atom had filled and empty levels close together. A molecule with a small gap was tried at other total moments. Other methods began from r²SCAN+rVV10's moments, and on a slab kept an open shell's total. The lowest state is given, and that search can miss a lower one. The values in HSE06-D3(BJ), rev-vdW-DF2 and RPBE are such single points on r²SCAN+rVV10's structures, and not those methods' own minima or saddles. RPBE has no dispersion term, so can put a state that dispersion binds, as it does a large adsorbed molecule, far too high. Short launches in RPBE start each run, seed its spins, and print the charges of r²SCAN+rVV10's orbitals, which they then hold still. Their energies and forces, of which VASP can warn, aren't used. HSE06's exact exchange is on VASP's coarser grid (PRECFOCK = Fast), which by an estimate puts about 1% of such cases off by 0.02 to 0.05 eV, or over 10% of a small value.", "search": "Paths were searched with the potential PET-MAD (PET-MAD-S 1.6, learned from r²SCAN without spin), with D3(BJ) added. From 1 choice of reacting atoms it relaxed 102 poses with the bonds half made, tried to climb from 8 of them to saddles, and drove the bonds from 10 other starts, and found 15 paths, repeats included. 2 of the lowest paths were then tried in DFT. The record gives one that runs downhill from the gas if there is one, and otherwise the lowest, preferring those without side reactions. Each saddle has a negative curvature in DFT, and was followed down on both sides. A lower path, or another reaction altogether, may exist. Any barrier between the gas and the path's start wasn't searched for in DFT. Beside those counts, a second search from 27 new starts, with another learned potential, offered DFT one further path. The path that is given came from it. The lowest product was also sought by a second search, from new starts.", "clusters": "A value “on a cluster” is the slab's in HSE06-D3(BJ), plus the named method's less HSE06-D3(BJ)'s on C3H9F6SSi, which is cut from each structure around the reacting atoms, with H on its 9 cut bonds. A gas is its own cluster. Those runs are PySCF's, all-electron and scalar-relativistic (X2C), with density fitting and no counterpoise correction. The functionals are in x2c-TZVPPall with added diffuse functions, and the VV10 and rVV10 terms are evaluated on densities that were converged without them. Whatever the cluster leaves out, such as most of a molecule's binding by dispersion, stays the hybrid's. As a test of the cut, the change from r²SCAN+rVV10 to HSE06-D3(BJ) in the barrier differs by 0.02 eV between cluster and slab, or 10% of that value. In six steps of deposition, ωB97M-V's values on a cluster lay a mean 0.07 eV (6%) from its values on the whole slab in our DFT code, mostly binding more, and 0.19 eV (25%) for one adsorption.", "zero_point_terms": "They are harmonic, from the vibrations of 11 atoms at and around the reacting bonds, with all the others held. DFT's are from central differences of 0.03 Å, which soften the turning of an X–H, so that a free H₂'s or HF's reads up to about 200i cm⁻¹. "}, "known_errors": ["For five abstractions of H from silanes and germane by H or Br atoms in the gas, whose measured activation energies are 0.03 to 0.22 eV, r²SCAN+rVV10 and HSE06-D3(BJ) gave no barrier, and CCSD(T) on r²SCAN+rVV10's paths was 67% too low, so all missed our mark. These checks, and any counts of repeated searches, are from calculations in our DFT code, another code. The quickest 26 of 28 steps that were searched afresh in both codes had the same sort of outcome, though in one a search found only a part of the path. Their r²SCAN+rVV10 barriers and other energies differed by a mean 0.018 eV (under 2%), and by at most 0.05 eV but for two reaction energies (0.13 and 0.28 eV), whose searches probably found different products. The other 2 weren't compared.", "In a random 44 steps with a whole barrier, a harder search from another seed moved that by a mean 0.04 eV (3%), and lowered no highest saddle by over 0.05 eV, but in two it found only a barrier 0.3 or 0.5 eV (5 or 48%) higher. Of eight with a partial or stray path, it lowered one by 1.05 eV (75% of those barriers' mean). Of 11 with no barrier, it gave a saddle in one. ", "Energies are electronic ones, extrapolated to no smearing, with no zero-point, thermal or entropy terms and no spin–orbit coupling. They hold for this slab and coverage, and the slab's size wasn't varied for this case."], "doubts": ["Semilocal DFT spreads an unpaired electron too widely, which usually lowers a radical's barriers, and can remove them."], "reacting_bonds": {"mechanism_searched": "The reacting Si atom takes F from the molecule, whose rest leaves as a radical.", "site_and_mechanism": "directly", "bonds_to_form": ["Si85–F121"], "bonds_to_break": ["F121–S120"]}, "outcome": "One saddle was found on the path. The step's largest rise is from the path's end to the products apart.", "values": [{"quantity": "barrier", "definition": "The energy of the saddle less that of the path's start.", "eV": {"r²SCAN+rVV10": 0.18, "HSE06-D3(BJ)": 0.34, "rev-vdW-DF2": -0.08, "RPBE": 0.16, "ωB97M-V on a cluster": 0.46}, "agreement": "The slab's 3 methods with dispersion disagree on the sign, and span 0.42 eV, or 233% of r²SCAN+rVV10's value.", "zero_point_term_to_add_eV": {"r²SCAN+rVV10": -0.08}}, {"quantity": "saddle's energy from the gas", "definition": "The energy of the saddle less that of the reactants apart. It's negative where the saddle lies below the gas's level.", "eV": {"r²SCAN+rVV10": 0.03, "HSE06-D3(BJ)": 0.18, "rev-vdW-DF2": -0.23, "RPBE": 0.15, "ωB97M-V on a cluster": 0.32}, "agreement": "The slab's 3 methods with dispersion disagree on the sign, and span 0.41 eV.", "zero_point_term_to_add_eV": {"r²SCAN+rVV10": -0.08}}, {"quantity": "reverse barrier", "definition": "The energy of the saddle less that of the path's end.", "eV": {"r²SCAN+rVV10": 2.63, "HSE06-D3(BJ)": 2.68, "rev-vdW-DF2": 2.42, "RPBE": 2.57, "ωB97M-V on a cluster": 2.96}, "agreement": "The slab's 3 methods with dispersion span 0.26 eV, or 10% of r²SCAN+rVV10's value.", "zero_point_term_to_add_eV": {"r²SCAN+rVV10": -0.01}}, {"quantity": "largest rise", "definition": "Each method's own largest rise from one state to a later one, between the reactants and the products, among the states that it calculated. In r²SCAN+rVV10 it's from the path's end to the products apart.", "eV": {"r²SCAN+rVV10": 0.26, "HSE06-D3(BJ)": 0.34, "rev-vdW-DF2": 0.26, "RPBE": 0.16, "ωB97M-V on a cluster": 0.46}, "agreement": "The slab's 3 methods with dispersion span 0.08 eV, or 31% of r²SCAN+rVV10's value.", "zero_point_term_to_add_eV": {"r²SCAN+rVV10": 0.01}}, {"quantity": "adsorption energy", "definition": "The energy of the path's start less that of the reactants apart. It's negative where the gas binds, before it reacts. Only places near the reacting sites were searched.", "eV": {"r²SCAN+rVV10": -0.15, "HSE06-D3(BJ)": -0.17, "rev-vdW-DF2": -0.16, "RPBE": -0.01, "ωB97M-V on a cluster": -0.14}, "agreement": "The slab's 3 methods with dispersion agree on the sign, and span 0.02 eV, or 13% of r²SCAN+rVV10's value.", "zero_point_term_to_add_eV": {"r²SCAN+rVV10": 0.0}}, {"quantity": "reaction energy", "definition": "The energy of the products apart less that of the reactants apart. It's negative where the step releases energy. The surface after was relaxed from this path's end, and may not be in its lowest form.", "eV": {"r²SCAN+rVV10": -2.35, "HSE06-D3(BJ)": -2.25, "rev-vdW-DF2": -2.39, "RPBE": -2.41, "ωB97M-V on a cluster": -2.36}, "agreement": "The slab's 3 methods with dispersion agree on the sign, and span 0.14 eV, or 6% of r²SCAN+rVV10's value. RPBE, without dispersion, has the same sign as r²SCAN+rVV10.", "zero_point_term_to_add_eV": {"r²SCAN+rVV10": -0.06}}, {"quantity": "reaction energy before anything leaves", "definition": "The energy of the path's end less that of the reactants apart.", "eV": {"r²SCAN+rVV10": -2.61, "HSE06-D3(BJ)": -2.51, "rev-vdW-DF2": -2.66, "RPBE": -2.43, "ωB97M-V on a cluster": -2.63}, "agreement": "The slab's 3 methods with dispersion agree on the sign, and span 0.15 eV, or 6% of r²SCAN+rVV10's value. RPBE, without dispersion, has the same sign as r²SCAN+rVV10.", "zero_point_term_to_add_eV": {"r²SCAN+rVV10": -0.07}}, {"quantity": "desorption energy of what leaves", "definition": "The energy of the products apart less that of the path's end. It includes the surface's relaxation afterwards, and no barrier to it was searched for.", "eV": {"r²SCAN+rVV10": 0.26, "HSE06-D3(BJ)": 0.26, "rev-vdW-DF2": 0.26, "RPBE": 0.02, "ωB97M-V on a cluster": 0.27}, "agreement": "The slab's 3 methods with dispersion agree on the sign, and span 0.00 eV, or 0% of r²SCAN+rVV10's value.", "zero_point_term_to_add_eV": {"r²SCAN+rVV10": 0.01}}], "rate_constants": {"about": "log₁₀ of rates in s⁻¹ over one saddle at one site, by harmonic transition-state theory. Each takes its method's energies, and r²SCAN+rVV10's quantum vibrations of the atoms that the zero-point terms cover, with those under 50 cm⁻¹ raised to that. The spread is that of the methods with dispersion. It isn't the whole error, since tunnelling, other paths, anharmonic motion and the other atoms' entropy are left out. None is given where a barrier is too low for the theory, or from a molecule that the method binds by under 3kT. They haven't been checked against measurements, and aren't rates of growth or etching.", "tables": [{"of": "From the gas over the saddle. It's for a free site and an ideal gas at 1 Torr, and holds while adsorbed molecules mostly desorb again. None is given where they would mostly fill the site.", "rates": [{"celsius": 25, "log10_per_second": {"r²SCAN+rVV10": 2.8, "HSE06-D3(BJ)": 0.3, "rev-vdW-DF2": null, "RPBE": 0.8, "ωB97M-V on a cluster": -2.2}}, {"celsius": 250, "log10_per_second": {"r²SCAN+rVV10": 3.2, "HSE06-D3(BJ)": 1.7, "rev-vdW-DF2": null, "RPBE": 2.0, "ωB97M-V on a cluster": 0.3}}, {"celsius": 600, "log10_per_second": {"r²SCAN+rVV10": 3.6, "HSE06-D3(BJ)": 2.7, "rev-vdW-DF2": null, "RPBE": 2.9, "ωB97M-V on a cluster": 1.9}}]}, {"of": "From the path's start over the saddle. The molecule can desorb instead, so this doesn't rank gases by how readily they react.", "rates": [{"celsius": 25, "log10_per_second": {"r²SCAN+rVV10": 11.1, "HSE06-D3(BJ)": 8.3, "rev-vdW-DF2": null, "RPBE": null, "ωB97M-V on a cluster": 6.4}}, {"celsius": 250, "log10_per_second": {"r²SCAN+rVV10": 12.1, "HSE06-D3(BJ)": 10.5, "rev-vdW-DF2": null, "RPBE": null, "ωB97M-V on a cluster": 9.4}}]}, {"of": "Backwards from the path's end over the saddle. The molecule can desorb instead, so this doesn't rank gases by how readily they react.", "rates": [{"celsius": 25, "log10_per_second": {"r²SCAN+rVV10": -32.1, "HSE06-D3(BJ)": -32.9, "rev-vdW-DF2": -28.5, "RPBE": null, "ωB97M-V on a cluster": -37.5}, "spread_in_decades": 9.0}, {"celsius": 250, "log10_per_second": {"r²SCAN+rVV10": -13.1, "HSE06-D3(BJ)": -13.5, "rev-vdW-DF2": -11.0, "RPBE": null, "ωB97M-V on a cluster": -16.2}, "spread_in_decades": 5.2}, {"celsius": 600, "log10_per_second": {"r²SCAN+rVV10": -2.9, "HSE06-D3(BJ)": -3.2, "rev-vdW-DF2": -1.7, "RPBE": null, "ωB97M-V on a cluster": -4.8}, "spread_in_decades": 3.1}]}]}, "notes": ["A separate search over sites and conformers found no product of this equation alone that lies more than 0.05 eV below this path's."], "states": {"about": "All of these are r²SCAN+rVV10's, unless a key names another method. An atom's number is its place in the cell, and a bonded neighbour is any atom within about 1.3 times the sum of the covalent radii, which at a saddle can be a mere contact. Energies count from the surface before the step, with any arriving gas far away. An imaginary wavenumber is from DFT's curvature along a direction that the optimiser's model gave, so its size is roughly a lower limit. An atom's moment is that within its Voronoi cell. A slab's gap and edges are those of the whole thin slab at its k-points, surface states and underside included, so they aren't the material's own. Where a molecule has no bound empty level, its LUMO is a state of its box. The dipole is the whole cell's, and is positive where its positive end is on top. Bader's charges are from VASP's smooth valence density, in basins that critic2 found, and in tests lay up to 0.23 e from those of our DFT code (about 6% of Si's, and 10% of H's). ", "in_order": [{"state": "the surface before the step", "is": "a minimum", "bonded_neighbours_Å": {"Si85": "C82 1.88, C73 1.88, C83 1.88"}, "bader_charges_e": {"Si85": 2.06}, "moments_muB": {"cell": 1.0, "Si85": 0.64}, "gap_eV": {"r²SCAN+rVV10": 1.74, "HSE06-D3(BJ)": 2.21}, "band_edges_from_the_vacuum_eV": {"r²SCAN+rVV10": {"highest_filled": -5.37, "lowest_empty": -3.63}, "HSE06-D3(BJ)": {"highest_filled": -5.63, "lowest_empty": -3.42}}, "dipole_e_Å": -1.04}, {"state": "the arriving gas", "is": "a molecule of SF₆", "lengths_Å": {"F121–S120": 1.57}, "bonded_neighbours_Å": {"S120": "F123 1.57, F124 1.57, F125 1.57, F126 1.57, F122 1.57, F121 1.57", "F121": "S120 1.57"}, "bader_charges_e": {"S120": 3.95, "F121": -0.66}, "homo_lumo_gap_eV": {"r²SCAN+rVV10": 8.13, "HSE06-D3(BJ)": 9.95}}, {"state": "the path's start", "is": "a minimum", "energy_eV": -0.15, "lengths_Å": {"Si85–F121": 3.5, "F121–S120": 1.58}, "bonded_neighbours_Å": {"Si85": "C82 1.88, C83 1.88, C73 1.88", "S120": "F126 1.57, F123 1.57, F124 1.57, F125 1.57, F122 1.57, F121 1.58", "F121": "S120 1.58"}, "bader_charges_e": {"Si85": 2.08, "S120": 3.93, "F121": -0.67, "sum over the atoms from the gas": -0.02}, "moments_muB": {"cell": 1.0, "Si85": 0.61}, "gap_eV": {"r²SCAN+rVV10": 1.7, "HSE06-D3(BJ)": 2.17}, "dipole_e_Å": -1.04}, {"state": "the saddle", "is": "a saddle", "energy_eV": 0.03, "lengths_Å": {"Si85–F121": 2.46, "F121–S120": 1.72}, "angles_deg": {"S120–F121–Si85": 180}, "imaginary_wavenumber_per_cm": 369, "bonded_neighbours_Å": {"Si85": "C82 1.87, C73 1.87, C83 1.87", "S120": "F126 1.57, F125 1.60, F123 1.60, F124 1.60, F122 1.60, F121 1.72", "F121": "S120 1.72"}, "bader_charges_e": {"Si85": 2.3, "S120": 3.54, "F121": -0.61}, "moments_muB": {"cell": 1.0, "Si85": 0.4, "S120": 0.13}, "gap_eV": {"r²SCAN+rVV10": 1.14, "HSE06-D3(BJ)": 1.52}, "dipole_e_Å": -1.24}, {"state": "the path's end", "is": "a minimum", "energy_eV": -2.61, "lengths_Å": {"Si85–F121": 1.62, "F121–S120": 2.85}, "bonded_neighbours_Å": {"Si85": "F121 1.62, C73 1.86, C82 1.86, C83 1.86", "S120": "F126 1.55, F123 1.62, F122 1.62, F124 1.62, F125 1.62", "F121": "Si85 1.62"}, "bader_charges_e": {"Si85": 2.91, "S120": 3.13, "F121": -0.86}, "moments_muB": {"cell": 1.0, "S120": 0.46, "F124": 0.13, "F123": 0.13, "F122": 0.13}, "gap_eV": {"r²SCAN+rVV10": 1.4, "HSE06-D3(BJ)": 2.05}, "dipole_e_Å": -1.23}, {"state": "the surface after the step", "is": "a minimum", "lengths_Å": {"Si85–F121": 1.61}, "bonded_neighbours_Å": {"Si85": "F121 1.61, C73 1.86, C82 1.86, C83 1.86", "F121": "Si85 1.61"}, "bader_charges_e": {"Si85": 2.92, "F121": -0.86}, "gap_eV": {"r²SCAN+rVV10": 2.82, "HSE06-D3(BJ)": 3.42}, "band_edges_from_the_vacuum_eV": {"r²SCAN+rVV10": {"highest_filled": -6.31, "lowest_empty": -3.49}, "HSE06-D3(BJ)": {"highest_filled": -6.71, "lowest_empty": -3.29}}, "dipole_e_Å": -1.14}, {"state": "the leaving gas", "is": "a molecule of SF₅", "bonded_neighbours_Å": {"S120": "F126 1.55, F124 1.62, F123 1.62, F125 1.62, F122 1.62"}, "bader_charges_e": {"S120": 3.15}, "moments_muB": {"molecule": 1.0, "S120": 0.48, "F122": 0.13, "F123": 0.13, "F124": 0.13}, "homo_lumo_gap_eV": {"r²SCAN+rVV10": 2.63, "HSE06-D3(BJ)": 3.67}}]}, "structures": {"about": "Positions in Å of the reacting groups and the atoms that hold them, with the vacuum along +z. The minima and saddles are r²SCAN+rVV10's. The slab is periodic in its plane, so two bonded atoms may be printed a cell apart.", "the path's start": "C73 -0.88 4.61 14.65; C82 -3.56 3.07 14.65; C83 -3.55 6.16 14.65; Si85 -2.66 4.61 15.25; S120 -2.26 4.82 20.30; F121 -2.36 4.77 18.73; F122 -1.51 3.43 20.29; F123 -3.65 4.07 20.40; F124 -0.88 5.56 20.20; F125 -3.01 6.20 20.31; F126 -2.17 4.86 21.87", "the saddle": "C73 -0.88 4.61 14.65; C82 -3.56 3.07 14.65; C83 -3.56 6.16 14.65; Si85 -2.66 4.61 15.19; S120 -2.65 4.61 19.38; F121 -2.66 4.61 17.65; F122 -1.90 3.20 19.36; F123 -4.06 3.86 19.37; F124 -1.24 5.36 19.35; F125 -3.40 6.03 19.36; F126 -2.64 4.62 20.94", "the path's end": "C73 -0.89 4.61 14.66; C82 -3.55 3.08 14.65; C83 -3.55 6.15 14.66; Si85 -2.66 4.61 15.22; S120 -2.67 5.01 19.65; F121 -2.66 4.61 16.83; F122 -1.94 3.57 19.84; F123 -4.12 4.28 19.73; F124 -1.22 5.72 19.48; F125 -3.40 6.43 19.37; F126 -2.66 5.26 21.18"}, "notes_on_the_results": {"doubts": ["It ends on a hexagonally stacked bilayer, which is one of this polytype's two sorts of terrace."]}, "run_times": ["search for the step's paths with the learned potential PET-MAD and D3(BJ) (126 atoms): 1,127 s on 16 vCPUs (AMD EPYC).", "starts for a second search with the learned potential PET-MAD and D3(BJ) (126 atoms): 408 s on 8 vCPUs (AMD EPYC).", "searches for saddles and their ends with a learned potential, and not DFT (126 atoms): 46 s on one shared H100.", "single points on a second search's paths with the learned potential PET-MAD and D3(BJ) (126 atoms): 118 s on 4 vCPUs (AMD EPYC).", "search for the lowest product with the learned potential PET-MAD and D3(BJ) (126 atoms): 178 s on 16 vCPUs (AMD EPYC).", "first guesses at the step's saddles with the learned potential PET-MAD and D3(BJ) (126 atoms): 388 s on 16 vCPUs (AMD EPYC).", "relaxations with a learned potential, and not DFT (120 atoms): 8 s on one shared H100.", "checks of the proposed structures with the learned potential PET-MAD and D3(BJ) (126 atoms): 69 s on 8 vCPUs (Intel Xeon).", "single points of a molecule or a capped cluster in HSE06-D3(BJ), ωB97M-V, r²SCAN+rVV10, in a triple-zeta basis, in PySCF, 4 runs (6 to 14 atoms): 46 to 104 s each on 8 vCPUs (AMD EPYC, Intel Xeon).", "single points of a molecule or a capped cluster in HSE06-D3(BJ), ωB97M-V, r²SCAN+rVV10, in a triple-zeta basis, in PySCF, 3 runs (20 atoms): 318 to 408 s each on 16 vCPUs (AMD EPYC, Intel Xeon)."]}